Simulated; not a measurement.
{"formula": "Ba2Mg6CuZn", "space_group": "Fm-3m", "property": "optical response and colour of a metal", "method": {"name": "r²SCAN", "program": "dft", "known_error": "In our tests on 21 metals, its reflectance near 633 nm missed the measured one by 4 percentage points in the median, but by 19 to 28 in copper, TiN and AuAl₂, and in an earlier test by 38 in VN."}, "notes": ["The spectrum is that of independent particles, without local fields or spin–orbit coupling. The free electrons' damping isn't calculated, but taken as 0.1 eV. The transitions between bands are smeared by 0.1 eV, and their lifetimes, which would smooth peaks and dips, are left out.", "A reflectance is a flat surface's at normal incidence, and the colour is that of its mirror reflection in daylight. They and ε are means over polarisations. The film is free-standing and has that mean ε, and the sunlight is AM1.5G. The sphere is far smaller than the wavelength, and a value for a range is a mean over photon energy.", "These are the figures of the magnetic order that is given, and can change much with that order. The plasma energy and colour can be far off if the moments are false.", "The lowest plasmon is taken as the first energy at which ε₁ rises through zero with an ε₂ under 2, or under 5 if that zero is sharp. The strongest peak of energy loss can lie far higher. Over 8 eV ε₁ often grazes zero, so the plasmon can be many eV wide, and another zero could have counted. Its energy hasn't been tested against measurement.", "The remaining notes are on the crystal's structure and ground state.", "r²SCAN can give a metal moments that are too large, or that the real one lacks, and can choose the wrong order."], "structure": {"cell": {"a": 10.363}, "sites": [["Ba", "8c", 0.25, 0.25, 0.25], ["Mg", "24e", 0.2439, 0, 0], ["Cu", "4a", 0, 0, 0], ["Zn", "4b", 0.5, 0.5, 0.5]], "relaxed_in": "r²SCAN", "starting_structure": "a calculated one from the Alexandria database"}, "values": {"unscreened_plasma_energy_of_free_electrons_eV": 3.24, "lowest_plasmon_eV": 9.64, "interband_onset_eV": null, "reflectance_percent": {"450 nm": 60, "550 nm": 57, "633 nm": 56, "650 nm": 56}, "permittivity_at_633_nm": {"ε1": -2.1, "ε2": 21}, "interband_ε2": {"0.5 eV": 16, "0.75 eV": 17, "1 eV": 25, "1.25 eV": 32, "1.5 eV": 26, "2 eV": 20, "3 eV": 9.8, "5 eV": 2.2}, "plasmonic_quality_−ε1/ε2_at_633_nm": 0.1, "colour_CIELAB": {"L*": 80, "a*": 0, "b*": -2, "C*": 2}, "sunlight_absorbed_by_an_opaque_piece_percent": 43, "daylight_through_a_10_nm_film_percent": 23, "absorption_of_a_small_sphere_in_water_um2_per_um3": {"400 to 700 nm": 18, "700 to 1350 nm": 4.9}, "mean_interband_ε2_from_800_to_2500_nm": 24}, "ground_state": {"method": "r²SCAN", "program": "dft", "energy_above_hull_meV_per_atom": 92, "magnetic_order": "ferromagnetic"}, "notes_on_the_results": {"notes": ["The mean ε₁ first rises through zero at 0.62 eV, but with an ε₂ of 20 that is too damped to count as a plasmon. The lowest zero that is sharp, or has little loss, is the plasmon at 9.64 eV.", "Up to 8 eV, the mean ε₂ of the transitions between bands has a local peak of 32 at 1.3 eV. It is already over 1 at 0.3 eV, the lowest energy that is looked at, so no onset is given. A clear window, in which it stays under 1 just above the plasmon, is looked for only where the plasmon lies under 5 eV.", "The absorption of a small sphere of it in water has no strong, clear peak between 0.5 and 5 eV, but rises to 237 μm² per μm³ by 5 eV. The sphere's plasmon needs ε₁ near −3.5 and a small ε₂."]}, "run_times": {"this_property": ["r²SCAN single point with independent-particle optics (10 atoms, 7×7×7 k-mesh, 145 bands, k·p interpolation between the k-points, spin-polarised): 2.9 min on 4 vCPUs (Intel Xeon)."]}}